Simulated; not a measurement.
{"material": "amorphous Sn₄₂Zn₂₇Al₂₅Ga₆ oxide", "nominal_atomic_percent": {"Al": 9.71, "Ga": 2.33, "O": 61.17, "Sn": 16.31, "Zn": 10.49}, "how_its_cells_were_made": "The learned potential PET-MAD-S 1.6 cooled 6 melts of about 99 atoms (starting temperature 3200 to 3500 K) at 71 to 77 K/ps, with its pressure corrected to DFT's, to 45% of their starting temperature, and then to 300 K in a few ps. VASP, in r²SCAN+rVV10 without spin, then relaxed each glass's atoms and volume at 0 K. Springs kept the hot anions from pairing. So fast a quench leaves more disorder than a real glass has, and the composition may really crystallise or unmix.", "cell": "Number 6 of 6. One cell's values scatter about the glass's.", "atoms_in_the_cell": {"Al": 10, "Ga": 2, "O": 60, "Sn": 16, "Zn": 10}, "structure": {"method": "A learned potential's quench, last relaxed in r²SCAN+rVV10 by our DFT code.", "cubic_cell_side_angstrom": 10.605, "positions_angstrom": {"Al": [[1.2, 2.55, 9.32], [10.45, 9.96, 5.48], [0.25, 3.94, 1.39], [3.51, 6.52, 7.51], [3.11, 4.11, 0.66], [8.08, 5.71, 5.28], [8.37, 2.31, 5.08], [3.15, 0.92, 0.29], [9.51, 5.47, 7.91], [10.05, 1.46, 7.09]], "Ga": [[2.37, 6.17, 2.5], [8.73, 5.39, 10.45]], "O": [[7.25, 2.42, 10.38], [3.69, 9.36, 3.67], [6.69, 10.02, 1.23], [8.29, 4.07, 4.77], [0.24, 8.35, 6.16], [8.68, 4.22, 8.95], [0.33, 9.05, 8.82], [3.6, 10.08, 1.17], [1.47, 0.3, 2.86], [3.13, 2.4, 1.3], [5.07, 7.04, 6.67], [9.47, 0.95, 8.98], [9.26, 10.44, 6.72], [4.7, 1.21, 10.11], [5.21, 4.18, 4.42], [1.58, 0.94, 10.1], [5.69, 7.47, 1.88], [5.31, 1.39, 2.64], [8.41, 1.98, 3.24], [4.77, 3.93, 10.49], [3.21, 4.84, 6.9], [1.22, 7.6, 3.31], [5.99, 3.76, 7.62], [6.74, 0.7, 8.17], [0.5, 2.81, 2.69], [10.06, 6.24, 9.45], [9.28, 4.74, 1.46], [4.65, 5.92, 8.8], [3.08, 2.54, 4.78], [5.67, 8.45, 9.52], [7.98, 6.02, 7.07], [3.77, 4.92, 2.16], [8.69, 2.54, 6.89], [10.13, 1.43, 5.16], [0.11, 5.44, 6.69], [9.64, 0.6, 1.18], [6.81, 1.45, 5.34], [0.88, 2.29, 7.63], [7.3, 6.47, 10.0], [0.03, 3.11, 10.48], [6.75, 6.36, 4.32], [4.73, 9.97, 6.38], [2.71, 7.62, 6.2], [9.31, 6.72, 4.45], [1.66, 5.24, 4.16], [8.62, 9.14, 10.07], [9.81, 9.72, 3.84], [0.6, 8.79, 0.93], [8.43, 7.6, 1.85], [6.23, 9.13, 4.23], [2.48, 3.73, 9.54], [3.84, 1.95, 7.64], [1.57, 5.04, 1.15], [3.22, 9.73, 8.8], [2.4, 7.27, 8.73], [7.22, 8.66, 7.22], [2.86, 7.49, 1.19], [6.49, 4.11, 1.98], [1.43, 10.55, 6.27], [3.97, 6.56, 4.07]], "Sn": [[4.74, 0.25, 8.24], [0.56, 6.64, 5.2], [4.48, 8.25, 5.19], [5.27, 9.94, 2.52], [8.25, 9.91, 8.32], [5.65, 2.51, 0.97], [7.42, 2.73, 8.37], [4.23, 3.84, 8.48], [5.51, 5.67, 2.9], [2.19, 9.12, 2.27], [10.14, 1.03, 3.07], [7.06, 8.2, 0.51], [1.81, 8.96, 7.5], [6.42, 6.95, 8.16], [3.37, 4.57, 4.94], [10.53, 10.25, 10.32]], "Zn": [[7.64, 7.9, 3.58], [8.21, 3.89, 2.84], [9.04, 2.1, 0.16], [5.4, 2.29, 4.42], [6.65, 10.24, 5.84], [10.04, 8.2, 2.56], [3.84, 8.0, 10.12], [0.88, 7.34, 10.01], [2.34, 1.68, 6.38], [2.32, 2.09, 3.06]]}}, "density": {"method": "The volume that VASP's r²SCAN+rVV10 gave after the learned potential's quench.", "known_error": "It was 4% from the measured density (root mean square) in 45 oxide glasses and dense films.", "g_per_cm3": 5.46}, "thermal_conductivity": {"method": "Calculated by the harmonic theory of Allen and Feldman, in r²SCAN+rVV10 without spin, by our plane-wave PAW DFT code. That relaxed the cell's atoms again at its volume, to 0.003 eV/Å, and found its force constants by perturbation theory, at 500 eV and Γ. They were interpolated to 4×4×4 wavevectors, with the long-ranged forces of the Born charges. A mode's diffusivity sums its couplings to the others by the heat flux, and we gave that sum's delta function a Gaussian's standard deviation of 1.2 meV, which is four spacings of the lower half of the modes. The modes have Bose–Einstein statistics, and the structure is frozen at every temperature. Anharmonicity, the long free paths of sound waves, any electrons' heat and a film's interfaces are left out.", "known_error": "It usually reads low, and it failed its check on films. For about 55 bulk oxide glasses at room temperature, it gave a median 0.8 of the measured value, and 0.65 to 1.1 for eight in ten. About a quarter of those were measured as diffusivities, which we multiplied by our own heat capacities. For 19 oxide and nitride films the median was 0.8 too, but that range was 0.5 to 1.6, and it predicted the changes between one laboratory's films no better than assuming none. In–Zn and In–Ga–Zn oxides read 0.45 to 0.75, and no oxide of Hf or Zr could be checked. Other temperatures are nearly unchecked, and the cold values can be much lower still, as Si₃N₄'s was at 100 K.", "at_300_k_w_per_m_k": 0.785, "along_x_y_and_z_at_300_k_w_per_m_k": [0.757, 0.768, 0.832], "by_temperature_w_per_m_k": {"100 K": 0.417, "150 K": 0.559, "200 K": 0.661, "250 K": 0.733, "300 K": 0.785, "400 K": 0.851, "500 K": 0.888, "600 K": 0.91}}, "dielectric_response": {"method": "Perturbation theory in r²SCAN+rVV10 by our DFT code, on a shifted 2×2×2 mesh, with the ions' part from the harmonic modes at Γ. One soft mode can dominate that part in a cell.", "known_error": "These weren't themselves checked against measurements. In 356 oxide cells both constants were a median 2% above those of a method in VASP, whose static constant erred by about 25% against measured oxides. That one was 1.6 to 1.8 times too high for five of nine films with much La or Zr, and only 0.4 to 0.6 of the four highest measured constants, those of Nb₂O₅, SrTa₂O₆, LaLuO₃ and a bismuth borate.", "electronic_dielectric_constant": 3.74, "static_dielectric_constant": 13.8, "mean_born_charges_e": {"Al": 2.83, "Ga": 3.01, "O": -1.99, "Sn": 3.97, "Zn": 2.16}}, "run_times": ["r²SCAN+rVV10 relaxation, perturbation theory with a field and Allen–Feldman sums in our DFT code (98 atoms): 508 s on 16 vCPUs (AMD EPYC)."]}